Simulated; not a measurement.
{"formula": "Sr3Co2O5Cl2", "space_group": "Imm2", "property": "relaxed structure and formation energy", "method": {"name": "r²SCAN+U (U = 2.3 eV on Co)", "program": "dft", "known_error": "On oxides and halides with a U in our tests, it missed measured formation enthalpies by 0.03 eV per atom and volumes by 1% on average. Its competing phases and elements may have used any of our builds. Put on one zero, their energies agreed within 0.13 meV per atom in nine of ten, but about one magnetic run in fifty ended in another state."}, "notes": ["A learned potential took the relaxation's first steps, and DFT finished it. No distortion of lower symmetry was looked for, except any that an order of spins or orbitals brings, so the crystal may be unstable against one.", "The hull is built from a list of measured and predicted phases of these elements, in the same method. Most of those were relaxed by a learned potential and then loosely by DFT, which in a few left the potential's cell as it was.", "The energies of the metals with a U, and of O₂, F₂ and Cl₂, each have a shift that is fitted to measured formation enthalpies.", "A label such as Sr1 counts that element's sites, in the structure's order.", "The formation energy is relative to fcc Sr (ferromagnetic in r²SCAN, unlike the real metal; the moments lower that metal by about 8 meV per Sr atom), Co's fitted energy, O₂'s fitted energy and Cl₂'s fitted energy.", "Its gap is called direct or indirect in the zone of the magnetic cell, which is twice as large as the crystal's primitive cell and folds its bands.", "In our tests on oxides, the gap in r²SCAN with a U missed measured ones by 0.5 eV on average, and was about as often too wide as too narrow.", "r²SCAN+U can choose the wrong magnetic order, or give one to a crystal that really has none.", "With a U, an order of the d orbitals can distort a crystal far more than it really does."], "caution": "Some of these results are doubtful; see the notes after them.", "structure": {"cell": {"a": 4.075, "b": 23.987, "c": 3.76}, "sites": [["Sr", "2a", 0, 0, 0], ["Sr", "4d", 0, 0.1552, 0.0044], ["Co", "4d", 0, 0.4218, 0.0071], ["O", "2b", 0, 0.5, 0.973], ["O", "4d", 0, 0.0847, 0.5039], ["O", "4d", 0, 0.4076, 0.4985], ["Cl", "4d", 0, 0.2961, 0.0031]], "relaxed_in": "r²SCAN+U (U = 2.3 eV on Co)", "before_relaxation": {"source": "a measured one from the Crystallography Open Database", "space_group": "I4/mmm", "cell": {"a": 3.914, "c": 24.01}, "sites": [["Sr", "2a", 0, 0, 0], ["Sr", "4e", 0, 0, 0.1572], ["Co", "4e", 0, 0, 0.4219], ["O", "2b", 0, 0, 0.5], ["O", "8g", 0, 0.5, 0.0899], ["Cl", "4e", 0, 0, 0.2947]]}}, "values": {"formation_energy_eV_per_atom": -2.291, "energy_above_hull_meV_per_atom": 16, "band_gap_eV": 1.36, "gap_is_direct": false, "least_direct_gap_eV": 1.59, "density_g_per_cm3": 4.8, "volume_Å3_per_atom": 15.31, "magnetic_order": "antiferromagnetic", "kind_of_order_is_decided_in_this_method": true, "net_moment_μB_per_formula_unit": 0.0, "dimensions_of_bonding": 3, "is_polar": true, "nearest_neighbours_Å": {"Co–O": 1.88, "Sr–O": 2.53, "Sr–Cl": 3.01}, "neighbours": {"Sr1": "12 O at 2.70 to 3.01 Å [SrO₁₂ cuboctahedron]", "Sr2": "4 O at 2.53 Å, 5 Cl (4 at 3.01 and 1 at 3.38 Å) and 4 Co (2 at 3.33 and 2 at 3.34 Å)", "Co": "5 O (2 at 1.88, 1 at 1.94 and 2 at 2.04 Å) and 1 Cl at 3.02 Å [CoO₅Cl octahedron, uneven bonds, angles 80 to 104°]", "O1 and O2": "2 Co at 1.88 to 2.04 Å (171 to 172° apart) and 4 Sr at 2.53 to 2.84 Å", "O3": "2 Co at 1.88 and 1.94 Å (159° apart) and 4 Sr (2 at 2.53 and 2 at 3.01 Å)", "Cl": "5 Sr (4 at 3.01 and 1 at 3.38 Å) and 1 Co at 3.02 Å"}, "shortest_distances_of_other_pairs_Å": {"Sr–Sr": 3.72, "Co–Co": 3.75}, "lowest_mixture_of_other_formulas": [{"formula": "Sr2CoO3Cl", "space_group": "Cmme", "share_of_atoms": 0.467, "formation_energy_eV_per_atom": -2.42, "structure_is_from": "the Materials Project"}, {"formula": "SrCo2O4", "space_group": "Pmmn", "share_of_atoms": 0.35, "formation_energy_eV_per_atom": -1.83, "structure_is_by_analogy": true}, {"formula": "Sr4OCl6", "space_group": "P6_3mc", "share_of_atoms": 0.183, "formation_energy_eV_per_atom": -2.928, "structure_is_from": "the Materials Project"}], "energy_above_that_mixture_meV_per_atom": 16}, "measured": ["Measured at an unlisted temperature, in space group I4/mmm: a = 3.914 Å and c = 24.010 Å (Loureiro et al., Chemistry of Materials 12, 3181, 2000; COD 4002301). The relaxed volume is 0.1% smaller. The relaxed crystal is less symmetric than the measured one: its cell's shape differs by strains of up to 4.1%, and its atoms are displaced by up to 0.13 Å.", "Measured on Sr3Co2Cl2O5 (I4/mmm): volume 15.06 Å³/atom (diffraction).", "Measured on Sr3Co2Cl2O5 (I4/mmm): volume 15.33 Å³/atom (diffraction)."], "notes_on_the_results": {"notes": ["The crystal's relaxation began in space group I4/mmm with 12 atoms in the primitive cell, and didn't keep that symmetry.", "Through its 12 O, Sr1 shares faces with 6 Sr and 8 Co, and corners with 12 Sr. Through its 4 O and 5 Cl, Sr2 shares faces with 5 Sr and 4 Co, edges with 4 Sr, and corners with 8 Sr and 1 Co. Through its 5 O and 1 Cl, Co shares faces with 8 Sr, and corners with 1 Sr and 5 Co (Co–O–Co 159 to 172°).", "Another structure of this formula, one from the Materials Project in space group Fmm2, lies 8 meV per atom above the crystal.", "Occupations of the d shells' natural orbitals, out of 1 for each spin, with U = 2.3 eV on Co: Co, majority 1.00 × 2, 0.99, 0.98, 0.97 and minority 1.00, 0.40, 0.30, 0.18, 0.15.", "The electrons with a U may settle in several states, and this is the lowest that a search found in this cell. The orbitals with a U have less symmetry than the starting structure, and the atoms were free to follow."]}, "run_times": {"relaxation_and_ground_state": ["The learned potential PET-OMat, first guess at the structure, which DFT may not use (12 atoms): 9 s on 4 vCPUs (AMD EPYC).", "r²SCAN+U single point, 14 runs (12 atoms): from 9 s to 71 s (both of those: 49 k-points, spin-polarised) on 4 vCPUs (AMD EPYC), summing to 6.4 min.", "r²SCAN+U single point, 23 runs (spin-polarised, light settings): from 13 s (24 atoms, 18 k-points) to 1.8 min (24 atoms, 100 k-points) on 16 vCPUs (AMD EPYC), summing to 14 min.", "r²SCAN+U search for the lowest filling of the orbitals, 7 runs (spin-polarised, light settings): from 1.8 min to 7.5 min (both of those: 12 atoms, 20 k-points) on 4 vCPUs (AMD EPYC), summing to 28 min.", "r²SCAN+U relaxation, 8 runs (spin-polarised): from 34 s (12 atoms, 200 k-points, 8 steps) to 2.9 min (12 atoms, 200 k-points, 13 steps) on 16 vCPUs (AMD EPYC), summing to 11 min.", "r²SCAN+U single point, 4 runs (12 atoms, spin-polarised): from 18 s (49 k-points) to 61 s (60 k-points) on 4 vCPUs (AMD EPYC), summing to 2.6 min.", "r²SCAN+U relaxation, 3 runs (12 atoms, spin-polarised): from 2.5 min (240 k-points, 9 steps) to 3.5 min (200 k-points, 14 steps) on 16 vCPUs (AMD EPYC), summing to 9.4 min.", "r²SCAN+U single point with band energies, 4 runs (24 atoms, 120 k-points, spin-polarised): from 58 s (bands at 18 k-points) to 2.6 min (bands at 134 k-points) on 16 vCPUs (AMD EPYC), summing to 7.2 min.", "Together these used 14 vCPU-hours."]}}